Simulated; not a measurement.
{"property": "hyperfine couplings of a paramagnetic defect, as ESR and ENDOR would see them", "host": "crystalline InGaZnO₄, with Ga and Zn ordered in rows", "formula": "InGaZnO4", "defect": "Al on a site of Ga next to a vacancy of Zn", "symbol": "Al_Ga–v_Zn", "charge": -1, "spin_S": "1/2", "method": "Every coupling is calculated by DFT, and not measured, in the plane-wave PAW program VASP 6.6.1 (a patched build), with the tensors as in Szász, Hornos, Marsman and Gali (Phys. Rev. B 88, 075202). Each is under its method's name: the screened hybrid HSE06; DD-PBE0, an unscreened hybrid with a share of 1/ε∞ = 0.247 of exact exchange (with ε∞ from r²SCAN in our DFT code); the meta-GGA r²SCAN; or the GGA PBEsol. With less exact exchange a trapped carrier tends to spread further. The cell has 168 sites, on r²SCAN's lattice from our DFT code, with the Γ point alone, a cutoff of 405 eV and the PAW files Al_GW, Ga_d_GW, In_d, O and Zn_GW. The starting structure and the spin came from an earlier search over sites, shapes and spins, in r²SCAN and HSE06 in our DFT code. HSE06 relaxed it at that spin, aiming at forces under 0.05 eV/Å. Each method was then made self-consistent at that one structure and spin, from HSE06's orbitals. The contact term includes VASP's perturbative term for the core's polarisation at O, which VASP finds with a GGA's potential in every method. It leaves out the frozen core's polarisation at Al, Ga, In and Zn. The calculation is scalar-relativistic, with no spin–orbit coupling, and so has no g shift and no orbital term. It has no vibrations either. Nuclear spins, moments and abundances are from EasySpin's table, after Stone (IAEA INDC(NDS)-0658 and 0650). For Zn the quadrupole moment is from Stone's later table (INDC(NDS)-0833).", "lab_check": "For nuclei other than transition-metal guests' own, the method passed its check against 73 measured couplings of 45 centres: HSE06's median error in a coupling's size was 7%, with 65 within 30%. DD-PBE0's was 7%, r²SCAN's 10% and PBEsol's 19%. HSE06's median error in 16 measured quadrupole couplings' sizes was 8%, and 58 of 71 centres had the point group of their source's model. Signs weren't checked, and many of the measured values were read from abstracts or from others' tables. Another 8 measured centres have no finished calculation.", "known_error": "In tests in HSE06 on a few centres, the largest coupling of the atom with the most spin changed by up to 7% in a cell twice as large (5 centres, in SiC, AlN, Si₃N₄ and HfO₂), by up to 3% with a higher cutoff and finer grids (9 centres), and by under 1% when relaxed further (10). In the first two of those tests, weaker couplings changed by up to 11% and 6%. All of those were at the Γ point. For five more centres in smaller cells of InGaZnO₄, In₂O₃ and ZnO, three of them at a mean-value point, the higher cutoff and finer grids changed none by over 4%. In narrower gaps the spin reaches further, and the errors are larger: for Se⁺ in Si, in PBEsol, 512 sites on a mesh changed the nearest Si's coupling by about 20%, and a weaker one by over a factor of two. Each PAW file was tested on a few small radicals or free ions, against all-electron X2C in PySCF in the same functional, with the coupling's operator by our own code. Each isotope below has VASP's error in a for the worst test with s-like spin, and for the worst with pure p or d spin, whose a comes from polarisation alone, where there was such a test. Those errors are percentages of the all-electron HSE06 value, and a positive one lies on the side away from zero. With p or d spin, much of r²SCAN's and PBEsol's difference from HSE06 in a is this error in the core's treatment, so b and the atoms' spins compare the functionals more fairly. The field gradients weren't tested in that way. Quadrupole couplings of B, Zn, Ga, Ge and In may be somewhat off. Searching 61 defects again, with three times the random moves, found a lower state at 7 of their 183 stable charges (4%).", "definitions": "Couplings are for H = S·A·I, with the state's whole spin S, and include the sign of the isotope's magnetic moment. The isotropic part a is the contact term. The axial part b is half of the dipolar principal value of largest size, so an axial tensor has a + 2b along its axis and a − b across it. At g = 2, 28.0 MHz splits a line by 1 mT. Vzz is the electric field gradient's principal value of largest size, and η is |Vxx − Vyy|/|Vzz|. In the methods other than HSE06, b and Vzz are from the principal values whose axes lie nearest to HSE06's. An atom's spin is the net spin, in electrons, of all the space that is nearer to it than to any other atom, so a vacancy's is shared among its neighbours. The parts by angular momentum are those within its PAW sphere, which misses much of a diffuse orbital and can take in some of a neighbour's. Places are in Å from the defect's middle. They and the axes are in the Cartesian frame of the primitive cell below. A small v is a vacancy.", "notes": ["In the search this charge was never the lowest, at any Fermi level in the gap, so it would be seen only out of equilibrium, as after light or irradiation.", "The quadrupole coupling of Al may be somewhat too small, through its PAW file."], "structure_in_HSE06": {"in_words": "One Al lies on a 5-fold site of Ga, with 5 O at 1.81 to 1.99 Å. A 5-fold site of Zn is empty, 3.13 Å from the Al.", "atoms_as_element_x_y_z_spin": ["Al 0.03 0.97 1.23 0.00", "O 1.61 1.86 1.16 0.00", "O 0.08 -0.85 1.27 0.00", "O -1.56 1.91 1.22 0.00", "O 0.04 1.09 -0.67 0.00", "O 0.00 0.97 3.21 0.00", "O 1.75 -1.91 -0.92 0.85", "O -0.03 -1.00 -3.26 0.03", "O -1.86 -2.02 -0.89 0.00", "Ga 1.60 1.88 -1.15 0.00"]}, "spin_on_all_atoms_by_element": {"HSE06": {"Al": 0.0, "Ga": -0.01, "In": 0.0, "O": 1.01, "Zn": 0.01}, "DD-PBE0": {"Al": 0.0, "Ga": -0.01, "In": 0.0, "O": 1.01, "Zn": 0.01}, "r²SCAN": {"Al": 0.0, "Ga": -0.02, "In": 0.0, "O": 1.0, "Zn": 0.02}, "PBEsol": {"Al": 0.0, "Ga": -0.01, "In": 0.0, "O": 0.97, "Zn": 0.04}}, "isotopes": {"²⁷Al": {"I": "5/2", "γ/2π_MHz/T": 11.103, "Q_barn": 0.1466, "natural_abundance_percent": 100.0, "tests_on_radicals": {"with s-like spin": {"all_electron_a_in_HSE06_MHz": 640, "VASP's_error_percent": {"HSE06": -1, "r²SCAN": -5, "PBEsol": 0}}, "with pure p spin": {"all_electron_a_in_HSE06_MHz": -118, "VASP's_error_percent": {"HSE06": 4, "r²SCAN": 11, "PBEsol": -4}}, "VASP's_error_in_b_in_HSE06_percent": 0}}, "¹⁷O": {"I": "5/2", "γ/2π_MHz/T": -5.774, "Q_barn": -0.0256, "natural_abundance_percent": 0.038, "tests_on_radicals": {"with s-like spin": {"all_electron_a_in_HSE06_MHz": -275, "VASP's_error_percent": {"HSE06": 3, "r²SCAN": 15, "PBEsol": 6}}, "with pure p spin": {"all_electron_a_in_HSE06_MHz": -58.8, "VASP's_error_percent": {"HSE06": 5, "r²SCAN": 69, "PBEsol": 19}}, "VASP's_error_in_b_in_HSE06_percent": 2}}, "⁶⁹Ga": {"I": "3/2", "γ/2π_MHz/T": 10.248, "Q_barn": 0.171, "natural_abundance_percent": 60.108, "tests_on_radicals": {"with s-like spin": {"all_electron_a_in_HSE06_MHz": 1783, "VASP's_error_percent": {"HSE06": -1, "r²SCAN": -3, "PBEsol": 0}}, "with pure p spin": {"all_electron_a_in_HSE06_MHz": -310, "VASP's_error_percent": {"HSE06": 22, "r²SCAN": 31, "PBEsol": 5}}, "VASP's_error_in_b_in_HSE06_percent": -2}}, "⁶⁷Zn": {"I": "5/2", "γ/2π_MHz/T": 2.669, "Q_barn": 0.122, "natural_abundance_percent": 4.1, "tests_on_radicals": {"with s-like spin": {"all_electron_a_in_HSE06_MHz": 577, "VASP's_error_percent": {"HSE06": -2, "r²SCAN": -1, "PBEsol": 0}}, "VASP's_error_in_b_in_HSE06_percent": 3}}, "¹¹⁵In": {"I": "9/2", "γ/2π_MHz/T": 9.386, "Q_barn": 0.77, "natural_abundance_percent": 95.71, "tests_on_radicals": {"with s-like spin": {"all_electron_a_in_HSE06_MHz": 3007, "VASP's_error_percent": {"HSE06": -3, "r²SCAN": 0, "PBEsol": 1}}, "with pure p spin": {"all_electron_a_in_HSE06_MHz": -489, "VASP's_error_percent": {"HSE06": -3, "r²SCAN": 2, "PBEsol": -2}}, "VASP's_error_in_b_in_HSE06_percent": 0}}}, "about_the_shells": "No symmetry was imposed on the runs. The approximate point group has those of the crystal's operations that keep the nearby atoms within 0.07 Å (0.2 Å in a flexible network, if its bonds match), and the main spins and their couplings within 15%, in HSE06 or on a mesh if one was run. Spins and tensors are averaged over it, since the supercell and its k-point often have less symmetry than the defect. Where they split like nuclei by more than that, the group found is too low. A shell is the nuclei of one element that lie about as far from the defect's middle and whose principal values match within about 5% of the largest, by symmetry or by chance. Its values are their mean, and its place, neighbours and axis are those of one of them. Only the defect's own atoms, those with the most spin and the most strongly coupled are given, and none that lies nearly as close to the defect's image in the next cell. The values are for one frozen structure, whose spin can be gathered on fewer atoms than ESR finds. A real centre that hops or tunnels between like distortions shows their average, and one on another of the host's sites may differ.", "approximate_point_group": "C1", "shells": [{"nucleus": "²⁷Al", "count": 1, "role": "the defect's own", "place_Å": "0.03 0.97 1.23", "from_the_nearest_atom_with_the_most_spin_Å": 3.98, "neighbours": "5 O at 1.81 to 1.99 Å", "spin_on_each_atom": {"HSE06": 0.0, "DD-PBE0": 0.0, "r²SCAN": 0.0, "PBEsol": 0.0}, "isotropic_a_MHz": {"HSE06": -0.21, "DD-PBE0": -0.22, "r²SCAN": -0.3, "PBEsol": -0.46}, "axial_b_MHz": {"HSE06": 0.27, "DD-PBE0": 0.27, "r²SCAN": 0.23, "PBEsol": 0.21}, "principal_values_in_HSE06_MHz": [-0.52, -0.44, 0.33], "axis_of_b_in_HSE06": "-0.44 0.72 0.53", "quadrupole_coupling_eQVzz/h_MHz": {"HSE06": 2.08, "DD-PBE0": 2.08, "r²SCAN": 2.01, "PBEsol": 1.84}, "η_in_HSE06": 0.88}, {"nucleus": "¹⁷O", "count": 1, "role": "the one with the most spin in HSE06", "place_Å": "1.75 -1.91 -0.92", "neighbours": "1 Ga at 1.90 Å and 1 Zn at 1.99 Å", "spin_on_each_atom": {"HSE06": 0.85, "DD-PBE0": 0.851, "r²SCAN": 0.742, "PBEsol": 0.549}, "spin_in_its_sphere_in_HSE06": {"s": 0.012, "p": 0.684}, "isotropic_a_MHz": {"HSE06": -47.9, "DD-PBE0": -47.4, "r²SCAN": -90.5, "PBEsol": -20.2}, "core's_part_of_a_in_HSE06_MHz": 109, "axial_b_MHz": {"HSE06": -127, "DD-PBE0": -127, "r²SCAN": -112, "PBEsol": -80.5}, "principal_values_in_HSE06_MHz": [-301, 79.4, 78.3], "axis_of_b_in_HSE06": "0.53 -0.31 0.79", "quadrupole_coupling_eQVzz/h_MHz": {"HSE06": -13.7, "DD-PBE0": -13.7, "r²SCAN": -11.4, "PBEsol": -6.84}, "η_in_HSE06": 0.39}, {"nucleus": "⁶⁹Ga", "count": 1, "place_Å": "3.33 -0.90 -1.19", "from_the_nearest_atom_with_the_most_spin_Å": 1.9, "neighbours": "5 O at 1.87 to 2.15 Å", "spin_on_each_atom": {"HSE06": -0.009, "DD-PBE0": -0.009, "r²SCAN": -0.009, "PBEsol": -0.005}, "spin_in_its_sphere_in_HSE06": {"s": -0.006, "p": -0.01, "d": 0.003}, "isotropic_a_MHz": {"HSE06": -96.7, "DD-PBE0": -95.9, "r²SCAN": -96.8, "PBEsol": -79.7}, "axial_b_MHz": {"HSE06": -1.08, "DD-PBE0": -1.08, "r²SCAN": -1.21, "PBEsol": -1.15}, "principal_values_in_HSE06_MHz": [-98.9, -96.6, -94.7], "quadrupole_coupling_eQVzz/h_MHz": {"HSE06": -11.3, "DD-PBE0": -11.3, "r²SCAN": -9.87, "PBEsol": -8.0}, "η_in_HSE06": 0.68}, {"nucleus": "⁶⁹Ga", "count": 1, "place_Å": "1.60 -1.85 1.46", "from_the_nearest_atom_with_the_most_spin_Å": 2.39, "neighbours": "4 O at 1.83 to 1.89 Å", "spin_on_each_atom": {"HSE06": -0.005, "DD-PBE0": -0.005, "r²SCAN": -0.006, "PBEsol": -0.004}, "spin_in_its_sphere_in_HSE06": {"s": -0.003, "p": -0.005, "d": 0.002}, "isotropic_a_MHz": {"HSE06": -55.4, "DD-PBE0": -55.4, "r²SCAN": -53.2, "PBEsol": -34.4}, "axial_b_MHz": {"HSE06": 1.07, "DD-PBE0": 1.08, "r²SCAN": 0.96, "PBEsol": 0.75}, "principal_values_in_HSE06_MHz": [-57.1, -55.9, -53.3], "axis_of_b_in_HSE06": "0.60 -0.15 0.79", "quadrupole_coupling_eQVzz/h_MHz": {"HSE06": -20.3, "DD-PBE0": -20.3, "r²SCAN": -19.1, "PBEsol": -17.7}, "η_in_HSE06": 0.68}, {"nucleus": "¹⁷O", "count": 1, "place_Å": "3.20 -1.02 0.96", "from_the_nearest_atom_with_the_most_spin_Å": 2.54, "neighbours": "2 Ga at 1.87 to 2.15 Å and 2 Zn at 2.00 to 2.03 Å", "spin_on_each_atom": {"HSE06": 0.069, "DD-PBE0": 0.069, "r²SCAN": 0.08, "PBEsol": 0.073}, "spin_in_its_sphere_in_HSE06": {"s": 0.002, "p": 0.063}, "isotropic_a_MHz": {"HSE06": -10.2, "DD-PBE0": -10.2, "r²SCAN": -10.4, "PBEsol": -2.85}, "core's_part_of_a_in_HSE06_MHz": 10.5, "axial_b_MHz": {"HSE06": -12.7, "DD-PBE0": -12.6, "r²SCAN": -14.2, "PBEsol": -12.2}, "principal_values_in_HSE06_MHz": [-35.5, 2.58, 2.38], "axis_of_b_in_HSE06": "0.49 0.46 0.74", "quadrupole_coupling_eQVzz/h_MHz": {"HSE06": -2.74, "DD-PBE0": -2.74, "r²SCAN": -2.6, "PBEsol": -2.48}, "η_in_HSE06": 0.2}, {"nucleus": "¹⁷O", "count": 1, "place_Å": "-0.03 -1.00 -3.26", "from_the_nearest_atom_with_the_most_spin_Å": 3.07, "neighbours": "3 In at 2.09 to 2.10 Å", "spin_on_each_atom": {"HSE06": 0.033, "DD-PBE0": 0.032, "r²SCAN": 0.075, "PBEsol": 0.124}, "spin_in_its_sphere_in_HSE06": {"s": 0.001, "p": 0.03}, "isotropic_a_MHz": {"HSE06": -8.56, "DD-PBE0": -8.54, "r²SCAN": -15.7, "PBEsol": -12.5}, "core's_part_of_a_in_HSE06_MHz": 4.83, "axial_b_MHz": {"HSE06": -5.9, "DD-PBE0": -5.8, "r²SCAN": -12.2, "PBEsol": -18.7}, "principal_values_in_HSE06_MHz": [-20.4, -2.77, -2.56], "axis_of_b_in_HSE06": "0.49 -0.27 0.83", "quadrupole_coupling_eQVzz/h_MHz": {"HSE06": 3.49, "DD-PBE0": 3.51, "r²SCAN": 2.78, "PBEsol": 1.79}, "η_in_HSE06": 0.17}, {"nucleus": "⁶⁷Zn", "count": 1, "place_Å": "1.58 -3.86 -1.26", "from_the_nearest_atom_with_the_most_spin_Å": 1.99, "neighbours": "4 O at 1.97 to 1.99 Å", "spin_on_each_atom": {"HSE06": 0.001, "DD-PBE0": 0.002, "r²SCAN": 0.006, "PBEsol": 0.01}, "spin_in_its_sphere_in_HSE06": {"s": -0.004, "p": -0.006, "d": 0.01}, "isotropic_a_MHz": {"HSE06": -15.9, "DD-PBE0": -15.8, "r²SCAN": -16.5, "PBEsol": -14.4}, "axial_b_MHz": {"HSE06": -1.17, "DD-PBE0": -1.17, "r²SCAN": -1.64, "PBEsol": -1.7}, "principal_values_in_HSE06_MHz": [-18.2, -15.0, -14.5], "axis_of_b_in_HSE06": "-0.70 -0.09 0.71", "quadrupole_coupling_eQVzz/h_MHz": {"HSE06": 8.65, "DD-PBE0": 8.69, "r²SCAN": 8.14, "PBEsol": 6.33}, "η_in_HSE06": 0.23}, {"nucleus": "¹¹⁵In", "count": 1, "place_Å": "-0.03 0.90 -4.17", "from_the_nearest_atom_with_the_most_spin_Å": 4.64, "neighbours": "6 O at 2.10 to 2.26 Å", "spin_on_each_atom": {"HSE06": 0.0, "DD-PBE0": 0.0, "r²SCAN": 0.0, "PBEsol": 0.0}, "spin_in_its_sphere_in_HSE06": {"s": -0.001}, "isotropic_a_MHz": {"HSE06": -16.1, "DD-PBE0": -15.5, "r²SCAN": -36.6, "PBEsol": -47.9}, "axial_b_MHz": {"HSE06": 0.5, "DD-PBE0": 0.5, "r²SCAN": 0.94, "PBEsol": 1.55}, "principal_values_in_HSE06_MHz": [-16.7, -16.5, -15.1], "axis_of_b_in_HSE06": "-0.03 0.92 -0.39", "quadrupole_coupling_eQVzz/h_MHz": {"HSE06": 219, "DD-PBE0": 218, "r²SCAN": 206, "PBEsol": 207}, "η_in_HSE06": 0.73}], "agreement_between_methods": {"about": "Each is against HSE06. The overlap is 1 − Σ|s − s′|/Σ(|s| + |s′|) over all atoms, and is 1 where their spins are the same. The counts and the mean are over the shells above that have a principal value of 5 MHz or more in HSE06, and the mean is of the changes' sizes, in the principal value whose axis lies nearest to that of HSE06's largest. DD-PBE0 has nearly HSE06's share of exact exchange in this host, so their agreement is little test.", "DD-PBE0": {"overlap_of_the_atoms'_spins": 1.0, "shells_with_the_same_sign_of_a": "7 of 7", "same_strongest_shell": true, "mean_change_in_the_largest_principal_value_percent": 1}, "r²SCAN": {"overlap_of_the_atoms'_spins": 0.89, "shells_with_the_same_sign_of_a": "7 of 7", "same_strongest_shell": true, "mean_change_in_the_largest_principal_value_percent": 36}, "PBEsol": {"overlap_of_the_atoms'_spins": 0.7, "shells_with_the_same_sign_of_a": "7 of 7", "same_strongest_shell": true, "mean_change_in_the_largest_principal_value_percent": 66}}, "host_crystal": {"space_group": "P2/m", "primitive_cell_Å": ["6.6346 0.0248 0.0275", "-1.6479 2.8543 0.0000", "1.6985 0.9806 8.6074"], "supercell_matrix": [[-2, -3, 1], [0, 3, -1], [-1, -3, -1]], "nearest_image_Å": 13.2}, "run_times": ["a rough start in PBEsol or PBEsol+U, an HSE06 relaxation, and the couplings in HSE06 and then in the three other methods, in VASP (167 atoms): 8,877 s on 32 vCPUs (AMD EPYC)."]}